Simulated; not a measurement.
{"formula": "NpHS", "space_group": "P-6m2", "property": "refractive index and optical absorption", "method": {"name": "r²SCAN by independent particles, moved to HSE06's gap, without excitons, local fields, phonons or spin–orbit coupling", "program": "dft"}, "notes": ["Optical spectrum by independent particles, in the DFT code with r²SCAN, without excitons, local fields, phonons or spin–orbit coupling. Every transition is moved up by 0.88 eV, which makes the least direct gap 1.01 eV, as in HSE06. That is also its band gap.", "The remaining notes are on the crystal's structure and ground state.", "A partly filled 5f shell has several states in r²SCAN, and a calculation can end in one that is up to 0.1 eV per atom above the lowest, with another gap and another ranking of the magnetic orders.", "The ground state's moments on neptunium are the spins alone, without the orbital moments that spin–orbit coupling brings. The real moments on neptunium, and their order, may be quite different, or they may vanish.", "r²SCAN puts the filled 5f levels of neptunium too high and the empty ones too low, so the real gap may be much wider than r²SCAN's.", "With spin–orbit coupling a gap in r²SCAN is usually too narrow, so it needn't be nearer the real one than the gap without.", "r²SCAN can choose the wrong magnetic order, or give one to a crystal that really has none."], "caution": "Some of these results are doubtful; see the notes after them.", "values": {"refractive_index_at_589_nm": null, "onset_of_direct_absorption_at_1_per_μm_eV": null}, "structure": {"cell": {"a": 3.871, "c": 3.837}, "sites": [["Np", "1a", 0, 0, 0], ["H", "1c", "1/3", "2/3", 0], ["S", "1f", "2/3", "1/3", 0.5]], "relaxed_in": "r²SCAN", "starting_structure": "a calculated one, made by putting other elements into a structure from the Materials Project or the Crystallography Open Database and relaxing it with the learned potential PET-OMat"}, "ground_state": {"method": "r²SCAN", "program": "dft", "energy_above_hull_meV_per_atom": 0, "magnetic_order": "antiferromagnetic", "kind_of_order_is_decided_in_this_method": false}, "notes_on_the_results": {"notes": ["The unshifted direct gap is under 0.15 eV. The dipoles grow as one over that gap, and a shift doesn't shrink them, so the absorption near the edge can be far too high. So none of the figures in these notes is given as a value.", "The transition across r²SCAN's least direct gap is weak: its Kane energy 2|p|²/m is 0.32 eV, as a mean over polarisations (0.00 across c and 0.95 along c). The first one at that point whose mean Kane energy is 1 eV or more lies 3.04 eV higher.", "Averaged over polarisations, absorption reaches 1 per μm (10⁴ cm⁻¹) at 1.01 eV, which is at the band gap of 1.01 eV, and 10 per μm at 1.42 eV. At 589 nm (2.10 eV) it is 12 per μm.", "Some polarisation reaches 1 per μm at 1.01 eV, and at 1.41 eV all of them do, a spread of 0.40 eV. By axis, it is first reached at 1.33 eV across c and 1.01 eV along c.", "Up to 8 eV, the mean ε₂, smoothed by 0.1 eV, has peaks of 3.9 at 1.5 eV, 5.0 at 2.9 eV, 9.5 at 6.1 eV and 9.0 at 7.0 eV.", "With the ions held, the mean permittivity is 9.30 in the static limit, for a long-wave index of 3.05 and a birefringence of 0.645. At 589 nm the mean refractive index is 2.77 (3.16 across c and 1.91 along c), with a birefringence of 1.276. That photon's energy lies above the direct gap, so the index there is the real part of a complex one, and can change fast with the wavelength. The mean index rises by 0.3251 from 656 to 486 nm, for an Abbe number of 5.4, which doesn't count, since the crystal absorbs at or near those wavelengths.", "Sunlight (AM1.5G) offers 47.8 mA/cm² above the band gap of 1.01 eV, of which a film 500 nm thick on a mirror, with no reflection at its front, absorbs 47.7. With only the radiative loss of a perfect absorber with that gap, the film's efficiency would be 31.5%.", "The shift exceeds the gap that it corrects, so the strength of the absorption near the edge is uncertain. In a magnet one shift for all transitions is crude, and those within an ion's own shell, which colour many such crystals, are missing. Its magnetic order, with its orbitals, has less symmetry than the given structure, and so adds to any difference between polarisations. Domains, or warmth, would average that part out. With Np, spin–orbit coupling could lower the edge by anything from almost nothing to about 1.2 eV, and no value from this spectrum is corrected for that. If p, d or f levels of Np form a band edge, spin–orbit coupling mixes them, which can brighten a weak or forbidden transition, though not one that parity forbids, and can shrink the spread between polarisations. r²SCAN misplaces the f levels of Np, so the transitions from or to them are unreliable.", "The order of its spins splits polarisations that the given structure makes alike, so the spread of the onsets is unsure, and the birefringence may owe something to that order.", "The remaining notes are on the crystal's structure and ground state.", "In its magnetic order, a distortion strains the crystal by up to 0.2% and shifts atoms by up to 0.03 Å, which is averaged out in the structure that is given.", "Its orders lie further apart than couplings of spins could put them, mostly by their fillings of the 5f orbitals, so the order is in doubt."], "on_the_method": {"known_error": "Our tests don't cover a spectrum that fails its checks."}}, "run_times": {"this_property": ["HSE06 single point with band energies, 2 runs (12 atoms, 32 k-points, bands at 1 k-point, spin-polarised): 1.8 to 2.9 min each on 16 vCPUs.", "PBEsol+U single point, 2 runs (12 atoms, 16 k-points, spin-polarised): 7 to 8 s each on 4 vCPUs (AMD EPYC).", "PBEsol+U search for the lowest filling of the orbitals (12 atoms, 16 k-points, spin-polarised, light settings): 9 s on 4 vCPUs (AMD EPYC).", "r²SCAN single point with independent-particle optics, 2 runs (12 atoms, 200 k-points, spin-polarised): 89 s (1 k-point for the optics, 63 empty bands) and 75 min (89 empty bands, k·p interpolation between the k-points) on 4 vCPUs (AMD EPYC).", "Together these used 6.4 vCPU-hours."]}}